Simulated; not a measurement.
{"formula": "Ca2MgO3", "space_group": "P-3m1", "property": "dielectric response", "method": {"name": "r²SCAN perturbation theory, at 0 K", "program": "dft", "known_error": "In our tests against measurements, in r²SCAN, electronic permittivities of main-group and closed-shell compounds were typically 4% too high (65 crystals), and static ones under 20 were 4% off (85, mostly measured at room temperature)."}, "notes": ["The indices and the reflectance, at normal incidence, hold well below the gap and above the vibrations, and the polarisability is by Clausius and Mossotti's relation. A single permittivity is a mean over directions, and the single index and the reflectance follow from the mean electronic permittivity. The principal indices are listed lowest first, and the birefringence is their spread.", "Tensors have x along a and y in the plane of a and b, and a Born tensor is that of the atom at its site's listed position, with a row for each direction of the field. An element's sites are numbered in the structure's order.", "The listed frequencies are harmonic, at Γ and transverse, with each degenerate set given once. Stability away from Γ wasn't calculated.", "The remaining notes are on the crystal's structure and ground state.", "The gap in r²SCAN is typically 20 to 30% too narrow, by our tests."], "structure": {"cell": {"a": 3.257, "c": 7.999}, "sites": [["Ca", "2d", "1/3", "2/3", 0.323], ["Mg", "1a", 0, 0, 0], ["O", "1b", 0, 0, 0.5], ["O", "2d", "1/3", "2/3", 0.8536]], "relaxed_in": "r²SCAN", "starting_structure": "a calculated one from the Open Quantum Materials Database"}, "values": {"static_permittivity": 13.7, "electronic_permittivity": 3.45, "ionic_permittivity": 10.2, "refractive_index": 1.86, "principal_refractive_indices": [1.858, 1.858, 1.858], "birefringence": 0.001, "reflectance_below_the_gap": 0.09, "electronic_polarisability_Å3_per_formula_unit": 7.89, "static_permittivity_tensor": [[13.9, 0, 0], [0, 13.9, 0], [0, 0, 13.2]], "electronic_permittivity_tensor": [[3.45, 0, 0], [0, 3.45, 0], [0, 0, 3.45]], "born_charges_e": [{"site": "Ca", "mean": 2.31, "tensor": [[2.32, 0, 0], [0, 2.32, 0], [0, 0, 2.29]]}, {"site": "Mg", "mean": 2.12, "tensor": [[2.08, 0, 0], [0, 2.08, 0], [0, 0, 2.21]]}, {"site": "O1", "mean": -2.31, "tensor": [[-2.31, 0, 0], [0, -2.31, 0], [0, 0, -2.3]]}, {"site": "O2", "mean": -2.22, "tensor": [[-2.2, 0, 0], [0, -2.2, 0], [0, 0, -2.25]]}], "infrared_active_frequencies_cm-1": [177, 297, 307, 327, 359, 571], "permittivity_that_each_adds": [0.35, 5.42, 2.99, 1.22, 0.27, 0.0], "other_optical_frequencies_cm-1": [166, 320, 320, 549], "highest_polar_longitudinal_frequency_cm-1": 613}, "ground_state": {"method": "r²SCAN", "program": "dft", "energy_above_hull_meV_per_atom": 80, "magnetic_order": "none"}, "notes_on_the_results": {"notes": ["Of the 10.2 that the ions add to the mean permittivity, 5.42 comes from the vibration at 297 cm⁻¹ (kinetic energy 75% O and 15% Ca), 2.99 from that at 307 cm⁻¹ (67% O and 31% Ca) and 1.22 from that at 327 cm⁻¹ (88% O and 12% Ca). The lowest vibration that adds 0.1 or more is at 177 cm⁻¹ (74% Mg and 21% Ca), and adds 0.35. The polar vibrations' mean frequency, weighted by what each adds and taken over inverse squares, is 295 cm⁻¹.", "The lowest optical vibration's kinetic energy is 87% Ca and 13% O, and the highest one's 68% O and 24% Mg.", "The structure's symmetry forbids piezoelectricity."]}, "run_times": {"this_property": ["r²SCAN DFPT Γ-point phonons, permittivity and Born charges with their ground state (6 atoms, 144 k-points, further k-points of its own for the field's response): 19 s on 4 vCPUs (AMD EPYC)."]}}